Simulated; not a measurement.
{"step": "Sc(acac)* → Sc(CH3C(O)CHC(CH2)O)* + H*", "abbreviations": {"acac": "acetylacetonate, C5H7O2"}, "face": "Al₃Sc(111)", "about": "Part of a network of reactions for the thermal atomic layer deposition of Al3Sc on itself. The slab was cut from the crystal at rev-vdW-DF2's lattice (a = 4.094 Å), and is 7.3 Å thick, with its lowest 50% of atoms held and Al and Sc outermost. In rev-vdW-DF2 it had the lowest surface energy of 9 endings of 5 low-index faces that aren't polar, each in its smallest cell, at chemical potentials midway between those of the film's equilibria with its two neighbouring solids. In rev-vdW-DF2's tests of this slab with Cl, CO and an adatom, a finer k-mesh than the energies' moved an energy of adsorption by up to 0.03 eV (2.3%), a wider cell (where the site was the same) by 0.04 eV (2.8%), and more held layers by 0.11 eV (7.6%), where the percentages are of those energies' mean size.", "method": "Plane-wave PAW DFT in our DFT code. rev-vdW-DF2 made the structures and vibrations, from starts that learned potentials proposed, and r²SCAN+rVV10, optB88-vdW and RPBE are single points on those structures. optB88-vdW is close kin to rev-vdW-DF2, so their agreement shows little, and RPBE has no dispersion, so it binds large fragments too weakly. A star marks what is adsorbed. Each fragment is alone in its cell on a clean face, where a film that grows is crowded and rough. Energies are electronic, with no zero-point energy unless they say so. The slab is Al48Sc16, with its lowest 32 atoms held, in a cell of 1.16 nm² by 27.5 Å, with a dipole correction. Its k-mesh is 2×2 shifted for structures and 3×3 shifted for energies, which are extrapolated from a Gaussian smearing of 0.2 eV. Each energy had a search for lower electronic states. rev-vdW-DF2's also tested for a magnet, and the other methods have spin only where it found one. Wavenumbers are with the slab held still, so by the reduced mass the stretch of a bond to one of its atoms is too low, by up to about half where that atom is much the lighter. Reactants and products are each at their lowest found, and apart, from runs that aren't among those timed here. Atoms count as bonded within 1.22 times the sum of their covalent radii plus 0.1 Å, and hollows of different stacking aren't told apart.", "search": "The learned potential PET-MAD began 18 scans and 40 guesses with the bonds half made, and refined the lowest, which it also tried at 24 other places. Another learned potential climbed from 32 copies of the lowest tops. DFT tried 4 of the lowest paths, and a lower one may exist. Moves between sites and conformers are taken to be faster than the step. One calculator jumped between all these structures, which is the likely cause of any warning on its trajectory's energy.", "known_errors": ["Against 15 barriers of small molecules on Ru, Rh, Ir and NiAl, derived from measurements (three are those of functionals that match molecular beams, one of them RPBE), the mean absolute error was 0.41 eV (46% of the mean size) in rev-vdW-DF2, 0.50 (55%) in r²SCAN+rVV10, 0.35 (39%) in optB88-vdW and 0.16 (18%) in RPBE. On average rev-vdW-DF2 put the 7 from the gas 0.56 eV (77%) too low, the 5 splittings on the surface 0.29 eV (31%) too low and the 3 recombinations 0.28 eV (22%) too high. In rev-vdW-DF2, 29 differences between them of over 0.2 eV (0.87 on average) were 58% off, and 86% had the right sign. So rev-vdW-DF2 missed our pass mark (0.2 eV and 25%, with differences under 50% off and 85% right in sign). RPBE met it. Trends between faces are barely tested. No measured case had a halogen, a precursor or a large ligand, or was on Mo or a silicide.", "In all 26 whole reactions that were checked against tabulated enthalpies (of metal halides, carbonyls and RuO₄), all four methods put the way from the gaseous precursor to the film too far uphill, by a mean 1.6 to 1.9 eV a molecule (47% to 57% of the mean size). Their spread doesn't show this error, and how it's shared among the steps is unknown.", "A random 162 steps were searched again on PET-MAD alone, about three times as hard and from another seed. In rev-vdW-DF2 its top was over 0.1 eV lower (about 14% of a typical barrier) in 24, and that much higher in 11. Only 10 of the lower ones were converged saddles that lead to the products, and those were at most 0.5 eV lower.", "As a test of the program alone, VASP made r²SCAN+rVV10 single points on the same structures for 1099 steps of smaller fragments without spin. Its barriers differed from our DFT code's by a mean 0.004 eV (0.6% of their mean size), and by at most 0.03."], "outcome": "The top is a saddle that was converged on DFT's forces, with a negative curvature along its mode. DFT relaxations from its two sides gave the structures before and after it. Those could stop at 0.05 eV/Å, so either may be a shelf and no true minimum.", "top_above_the_reactants_eV": {"rev-vdW-DF2": 0.79, "r²SCAN+rVV10": 0.86, "optB88-vdW": 0.79, "RPBE": 1.2, "range": "0.41 eV, 45% of their mean size (0.07 eV without RPBE)"}, "reaction_energy_eV": {"rev-vdW-DF2": -0.04, "r²SCAN+rVV10": -0.03, "optB88-vdW": -0.05, "RPBE": 0.51, "range": "0.56 eV, 356% of their mean size (0.02 eV without RPBE)", "signs": "differ, but only by RPBE's"}, "rates": {"about": "By transition-state theory, at kT/h over the highest in free energy of the top and the two sides, with no tunnelling, diffusion or count of equivalent paths. Where two fragments meet, a constant is per site, and is to be multiplied by both coverages. The adsorbate's atoms vibrate harmonically on a rigid slab, with imaginary modes and those under 50 cm⁻¹ raised to that, which understates the entropy of what is loosely bound.", "°C": [200, 300, 400], "forward": {"rev-vdW-DF2_zero_point_change_to_the_top_eV": -0.17, "rev-vdW-DF2_prefactor_over_the_top_at_300_°C_per_s": "1.8e+12", "log10_rate_constant_per_s": {"rev-vdW-DF2": [5.6, 6.8, 7.6], "r²SCAN+rVV10": [4.8, 6.2, 7.1], "optB88-vdW": [5.6, 6.8, 7.6], "RPBE": [1.2, 3.2, 4.6], "range": [4.4, 3.6, 3.0], "range_without_RPBE": [0.8, 0.6, 0.5]}}, "backward": {"rev-vdW-DF2_zero_point_change_to_the_top_eV": -0.02, "rev-vdW-DF2_prefactor_over_the_top_at_300_°C_per_s": "6.1e+12", "log10_rate_constant_per_s": {"rev-vdW-DF2": [4.1, 5.6, 6.7], "r²SCAN+rVV10": [3.4, 5.1, 6.3], "optB88-vdW": [3.9, 5.5, 6.6], "RPBE": [5.5, 6.8, 7.7], "range": [2.1, 1.7, 1.4], "range_without_RPBE": [0.7, 0.5, 0.4]}}}, "in_rev-vdW-DF2": {"apart": {"Sc(acac)*": "Sc to 3 Al and 1 Sc; O to 1 Sc", "Sc(CH3C(O)CHC(CH2)O)*": "Sc to 3 Al and 1 Sc; C to 1 Sc (×2); O to 1 Sc", "H*": "H to 2 Al and 1 Sc"}, "along_the_path": {"before": {"eV_against_the_top_on_the_structures_mesh": -0.59, "parting_C11–H14_Å": 1.1, "bonded": "Sc to 3 Al and 1 Sc; O to 1 Sc"}, "top": {"eV_against_the_top_on_the_structures_mesh": 0.0, "parting_C11–H14_Å": 1.49, "bonded": "Sc to 3 Al and 1 Sc; C to 1 Sc (×2); H to 1 Al and 1 Sc; O to 1 Sc"}, "after": {"eV_against_the_top_on_the_structures_mesh": -0.49, "parting_C11–H14_Å": 2.54, "bonded": "Sc to 3 Al and 1 Sc; C to 1 Sc (×2); H to 2 Al and 1 Sc; O to 1 Sc"}}, "at_the_top": {"bonds_to_the_slab_Å": {"Sc1–Al(s)": [2.78, 2.9, 2.98], "Sc1–Sc(s)": [3.38], "C10–Sc(s)": [2.53], "C11–Sc(s)": [2.59], "H14–Al(s)": [1.92], "H14–Sc(s)": [2.04], "O15–Sc(s)": [2.18]}, "own_bonds_Å": {"C2–C6": 1.5, "Sc1–O7": 1.95, "C6–O7": 1.33, "C6–C8": 1.38, "C8–C10": 1.43, "C10–C11": 1.42, "Sc1–O15": 2.03, "C10–O15": 1.37}, "bader_charge_e": -0.17, "bader_charges_e": {"Sc1": 1.56, "C2": 0.03, "C6": 0.63, "O7": -1.2, "C8": -0.04, "C10": 0.45, "C11": -0.12, "O15": -1.21}, "work_function_eV": {"clean": 4.43, "with_it": 3.65}, "d_band_centre_of_the_bonded_atoms_when_clean_eV": 1.95, "largest_move_of_a_slab_atom_Å": 0.75, "wavenumbers_cm-1": "941i 40 53 78 103 114 140 179 193 222 266 291 307 324 382 419 471 527 560 625 682 773 870 895 942 993 1009 1018 1086 1157 1271 1276 1295 1352 1360 1413 1419 1454 1533 2925 2974 3002 3037 3094 3098", "structure_Å": "Sc1 0.00 0.00 2.13; C2 -2.47 -2.82 4.21; H3 -2.23 -3.60 3.48; H4 -3.53 -2.89 4.48; H5 -1.86 -3.01 5.11; C6 -2.13 -1.48 3.63; O7 -0.86 -1.33 3.27; C8 -3.07 -0.49 3.47; H9 -4.09 -0.69 3.80; C10 -2.83 0.82 2.96; C11 -3.83 1.82 2.79; H12 -4.81 1.62 3.22; H13 -3.49 2.86 2.90; H14 -4.36 1.97 1.41; O15 -1.60 1.20 2.48; Sc(s) -2.54 1.57 0.55; Al(s) 0.37 1.70 -0.19; Al(s) 1.85 -0.91 -0.02; Al(s) -1.17 -0.93 -0.21; Al(s) -5.49 1.60 -0.10"}}, "run_times": ["a search for a fragment's poses with the learned potential PET-MAD (79 atoms): 631 s on 16 vCPUs (AMD EPYC).", "a search for a step's saddles with the learned potential PET-MAD (79 atoms): 1,272 s on 16 vCPUs (Intel Xeon).", "rev-vdW-DF2 search for a saddle and its ends in our DFT code, with the learned potential PET-MAD choosing the steps, 2 runs (79 atoms): 335 to 1,947 s each on 16 vCPUs (AMD EPYC, Intel Xeon).", "rev-vdW-DF2 relaxation of a slab in our DFT code (64 atoms): 17 s on 16 vCPUs (AMD EPYC).", "rev-vdW-DF2 single point on a slab in our DFT code, with a search for lower electronic states, 3 runs (64 to 79 atoms): 16 to 673 s each on 16 vCPUs (AMD EPYC, Intel Xeon).", "r²SCAN+rVV10 single point on a slab in our DFT code, with a search for lower electronic states, 2 runs (64 to 79 atoms): 87 s each on 16 vCPUs (AMD EPYC).", "optB88-vdW single point on a slab in our DFT code, with a search for lower electronic states, 2 runs (64 to 79 atoms): 23 to 39 s each on 16 vCPUs (AMD EPYC).", "RPBE single point on a slab in our DFT code, with a search for lower electronic states, 2 runs (64 to 79 atoms): 19 to 20 s each on 16 vCPUs (AMD EPYC).", "searches for saddles and their ends with a learned potential, and not DFT (79 atoms): 17 s on one shared H100.", "rev-vdW-DF2 force constants of an adsorbate by finite differences in our DFT code, 3 runs (79 atoms): 356 to 391 s each on 16 vCPUs (AMD EPYC)."]}